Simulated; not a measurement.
{"formula": "Cu2MoBr6", "space_group": "C2/m", "property": "magnetic ground state among collinear orders", "method": {"name": "r²SCAN+U+rVV10 (U = 2.7 eV on Mo)", "program": "dft", "known_error": "On oxides and halides with a U in our tests, it told rightly whether a magnet has a net moment or is an antiferromagnet in 158 of 184, missed measured ordered moments by 0.3 μB on average, and gave an order to 10 of 11 that really have none. Its competing phases and elements may have used any of our builds. Put on one zero, their energies agreed within 0.13 meV per atom in nine of ten, but about one magnetic run in fifty ended in another state."}, "notes": ["The moments are spins alone, and a site's is that within a sphere whose radius is about 0.4 of its atom's shortest bond. That holds only a third to three quarters of a 4d or 5d ion's spin.", "A label such as Br2 counts that element's sites, in the structure's order.", "r²SCAN binds monovalent Cu in halides too weakly against divalent Cu and the metal, by 0.3 to 0.5 eV for each Cu atom in our tests against measurement. So it makes the real CuCl, CuBr and CuI unstable, and halides with less Cu too stable."], "caution": "Some of these results are doubtful; see the notes after them.", "values": {"magnetic_order": "ferrimagnetic", "kind_of_order_is_decided_in_this_method": false, "net_moment_μB_per_formula_unit": 1.0, "magnetisation_T": 0.05, "site_moments_μB": {"Cu": 0.3, "Mo": [2.31, -2.31], "Br2": 0.04, "Br1": 0.07}, "spin_polarisation_at_fermi_level_percent": -100, "whole_band_gap_of_the_insulating_spin_eV": 2.6, "list_of_orders": [{"order": "the ground state's order (spins opposed in all of the Mo–Mo pairs at 6.46 Å, none at 6.50 Å and all at 6.66 Å)", "energy_meV_per_magnetic_atom": -0.3}, {"order": "parallel spins on Mo with Cu opposed", "energy_meV_per_magnetic_atom": 0}, {"order": "spins opposed in all of the Mo–Mo pairs at 6.46 Å, all at 6.50 Å and half at 6.66 Å", "energy_meV_per_magnetic_atom": 10.6}, {"order": "spins opposed in none of the Mo–Mo pairs at 6.46 Å, all at 6.50 Å and half at 6.66 Å", "energy_meV_per_magnetic_atom": 17.5}]}, "structure": {"cell": {"a": 6.501, "b": 11.625, "c": 6.454, "beta": 105.29}, "sites": [["Cu", "4g", 0, 0.127, 0], ["Mo", "2c", 0, 0, 0.5], ["Br", "4i", 0.2718, 0, 0.2651], ["Br", "8j", 0.2109, 0.1613, 0.7562]], "relaxed_in": "r²SCAN+U+rVV10 (U = 2.7 eV on Mo)", "starting_structure": "a calculated one from the Alexandria database"}, "ground_state": {"method": "r²SCAN+U+rVV10", "program": "dft", "energy_above_hull_meV_per_atom": 56}, "notes_on_the_results": {"notes": ["By their coarse meshes of k-points, the list's energies can be several meV off.", "The polarisation is averaged over about 0.1 eV, and is negative since it favours the minority spin.", "The crystal's relaxation moved far from the starting structure.", "The crystal's relaxation began in space group C2/c with 18 atoms in the primitive cell, and ended within 0.03 Å of the higher symmetry of space group C2/m.", "The magnetic order is undecided, since the lowest states are too close to rank with confidence. One of them has a net moment of 2.0 μB per formula unit, and the values are for another. Spins are opposed in all of the Mo–Mo pairs at 6.45 Å and in none at 6.50 Å.", "This is the lowest state found from 27 collinear starts. The list's distances and energies, per Mo, are from rougher runs with fewer k-points, on the structure relaxed from parallel spins. With the two compared states relaxed and with the full k-points, this state lies 0.6 meV per Mo below the state whose large Mo spins are parallel. The list leaves out further states, from +17.9 up.", "The electrons with a U may settle in several states, and this is the lowest that a search found in this cell.", "It is a half-metal, with its gap in the majority spin.", "The crystal comes out as a metal with its U, which suits insulators: a U favours moments, and an order of charges or orbitals that would open a gap can be missed."]}}